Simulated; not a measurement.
{"title": "La dissolved in C49 TiSi₂", "series": ["Guests in C49 TiSi₂, on the Si site", "Guests in C49 TiSi₂, on the Ti site", "La in silicides, on a metal's site", "La in silicides, on a non-metal's site"], "method": "Plane-wave PAW DFT in our DFT code, in a neutral periodic cell of the ideal crystal, of fixed size, at 0 K, with no zero-point energy or spin–orbit coupling. The learned potential PET-OMat-S 1.0 proposed starting structures, and gives none of the values. r²SCAN relaxed them with quicker settings: a 2×2×2 k-mesh, a smearing of 0.2 eV, coarser grids, larger cores for a host's late metals, and plane waves that fade out around 390 eV. r²SCAN's energies are single points at those structures, on a 5×5×5 mesh (interpolated from a coarser one) with that cutoff at 390 eV and a search for lower electronic and magnetic states, and are extrapolated from a smearing of 0.1 eV to none. PBEsol, RPBE and optB86b-vdW gave single points on the coarse mesh, with spin only where r²SCAN has moments and with those structures stretched to each one's own lattice, and take r²SCAN's correction for the mesh.", "definitions": "A solution energy is that of putting one guest atom in the crystal, and is positive where that costs energy. The guest comes from double hexagonal close-packed La. A removed host atom goes to a reservoir at either of two limits. Each is where the host meets that pure element (hexagonal close-packed Ti; diamond-cubic Si) or, if that comes first, where the other element's vacancies cost nothing. Each method has its own limits, which are named as in r²SCAN. These are outer bounds, which ignore antisites, the host's other compounds and any that the guest would form. A relaxation volume is by how much the defect would swell the crystal at a fixed shape (which the bulk modulus also assumes), from the cell's pressure. The strain energy is roughly what that swelling would take off the solution energy, and hasn't been taken off. A route's highest saddle includes the making of any vacancy, and so is its activation energy in equilibrium, along its easiest direction. Routes and sites that aren't listed aren't compared, and may be lower.", "known_errors": "These solution energies haven't been checked against measurements. In compounds, activation energies were on average 51% off the measured ones, and 9 of 10 were too high. That misses our mark for the values. In tests, a final mesh 1.6 times as dense moved 9 solution energies by 0.03 eV on average (0.9% of their size, and 0.06 eV at most). Cells of twice the size moved 15 solution energies by 0.05 eV on average (1.4% of their size, and 0.19 eV at most). VASP in our DFT code's place moved 9 solution energies by 0.01 eV on average (0.3% of their size, and 0.03 eV at most).", "host": {"name": "C49 TiSi₂", "structure": "ZrSi₂ type (C49)", "space_group": "Cmcm (63)", "r²SCAN lattice constants, Å": [3.527, 13.514, 3.565], "r²SCAN bulk modulus, GPa": 139, "supercell": "120 sites, at least 13.2 Å from their images", "formation energy, eV per atom": {"r²SCAN": -0.55, "PBEsol": -0.67, "RPBE": -0.52, "optB86b-vdW": -0.57}, "r²SCAN mean Bader charges, e": {"Ti": 1.25, "Si": -0.62}, "r²SCAN chemical potentials, in eV from the pure elements'": {"Ti-rich (where Si vacancies cost nothing)": {"Ti": -0.25, "Si": -0.71}, "Si-rich": {"Ti": -1.66, "Si": 0.0}}}, "sites": {"on the Ti site": {"solution energy, eV": {"against pure Ti": {"r²SCAN": 3.5, "PBEsol": 3.35, "RPBE": 2.96, "optB86b-vdW": 3.05}, "Ti-rich (where Si vacancies cost nothing)": {"r²SCAN": 3.25, "PBEsol": 3.35, "RPBE": 2.76, "optB86b-vdW": 3.05}, "Si-rich": {"r²SCAN": 1.84, "PBEsol": 1.34, "RPBE": 1.39, "optB86b-vdW": 1.36}}, "agreement": "r²SCAN, PBEsol, RPBE and optB86b-vdW put its value against pure Ti from 2.96 to 3.50 eV, a spread of 15% of r²SCAN's value.", "in r²SCAN": {"guest's nearest atoms' distances, Å": {"Si": [2.73, 2.73, 2.73, 2.73, 2.83, 2.83, 2.83, 2.83, 2.93, 2.93], "Ti": [3.33, 3.33]}, "guest's Bader charge, e": 0.94, "guest's Bader volume, Å³": 17.5, "guest's moment, μB": 0.0, "relaxation volume, Å³": 25.5, "those distances in the perfect crystal, Å": {"Si": [2.58, 2.58, 2.58, 2.58, 2.66, 2.66, 2.66, 2.66, 2.81, 2.81], "Ti": [3.31, 3.31]}, "guest's distance from the site, Å": 0.03, "largest move of a host atom, Å": 0.18, "strain energy of the fixed cell, eV": 0.17, "atoms around the guest (x y z from it, Å)": "Si -1.88 0.69 1.85; Si 1.88 0.69 -1.85; Si 1.88 0.69 1.85; Si -1.88 0.69 -1.85; Si -1.83 -2.16 0.00; Si 1.83 -2.16 0.00; Si 0.00 -2.14 1.85; Si 0.00 -2.15 -1.85; Si 1.85 2.27 0.00; Si -1.85 2.27 0.00; Ti 0.00 2.80 -1.81; Ti 0.00 2.80 1.81"}}, "on the Si site": {"solution energy, eV": {"against pure Si": {"r²SCAN": 4.0, "PBEsol": 3.86, "RPBE": 3.61, "optB86b-vdW": 3.59}, "Ti-rich (where Si vacancies cost nothing)": {"r²SCAN": 3.3, "PBEsol": 2.85, "RPBE": 2.92, "optB86b-vdW": 2.74}, "Si-rich": {"r²SCAN": 4.0, "PBEsol": 3.86, "RPBE": 3.61, "optB86b-vdW": 3.59}}, "agreement": "r²SCAN, PBEsol, RPBE and optB86b-vdW put its value against pure Si from 3.59 to 4.00 eV, a spread of 10% of r²SCAN's value.", "in r²SCAN": {"guest's nearest atoms' distances, Å": {"Ti": [2.77, 2.77, 2.77, 2.77, 3.25, 3.25], "Si": [2.8, 2.8, 2.84, 2.84, 2.85, 2.85, 3.43, 3.43]}, "guest's Bader charge, e": 0.56, "guest's Bader volume, Å³": 18.9, "guest's moment, μB": 0.0, "relaxation volume, Å³": 25.1, "those distances in the perfect crystal, Å": {"Si": [2.38, 2.38], "Ti": [2.58, 2.58, 2.58, 2.58, 2.81, 2.81]}, "guest's distance from the site, Å": 0.53, "largest move of a host atom, Å": 0.28, "strain energy of the fixed cell, eV": 0.16, "atoms around the guest (x y z from it, Å)": "Ti -1.87 -0.07 2.04; Ti 1.87 -0.07 2.04; Ti 1.87 -0.07 -2.04; Ti -1.87 -0.07 -2.04; Si -1.88 -2.07 0.00; Si 1.88 -2.08 0.00; Si 0.00 2.15 -1.85; Si 0.00 2.16 1.85; Si 0.00 -2.09 1.94; Si 0.00 -2.09 -1.94; Ti 1.76 2.74 0.00; Ti -1.76 2.74 0.00; Si 3.39 0.51 0.00; Si -3.39 0.51 0.00", "each Wyckoff site's energy over the lowest, with the quicker settings, eV": [["4c", 0.0], ["4c", 0.67]]}}}, "compared": {"Ti-rich (where Si vacancies cost nothing)": {"lowest of these sites": {"r²SCAN": "Ti site", "PBEsol": "Si site", "RPBE": "Ti site", "optB86b-vdW": "Si site"}, "each route's highest saddle over the guest on its lowest site, or in a pair with a vacancy where that lies lower, eV": {"by Si vacancies": {"r²SCAN": 2.38, "PBEsol": 2.52, "RPBE": 2.28, "optB86b-vdW": 2.41}}, "such a pair's depth under the lowest site, with its vacancy paid for and with no clusters, eV": {"on Si sites": {"r²SCAN": 2.58, "PBEsol": 2.35, "RPBE": 2.21, "optB86b-vdW": 2.46}}}, "Si-rich": {"lowest of these sites": {"r²SCAN": "Ti site", "PBEsol": "Ti site", "RPBE": "Ti site", "optB86b-vdW": "Ti site"}, "each route's highest saddle over the guest on its lowest site, eV": {"by Si vacancies": {"r²SCAN": 2.63, "PBEsol": 3.7, "RPBE": 2.82, "optB86b-vdW": 3.02}}}}, "run_times": ["r²SCAN relaxation of the perfect supercell, in our DFT code (120 atoms): 64 s on 16 vCPUs (AMD EPYC).", "r²SCAN single points at the full cutoff, on the fine mesh with a search for lower electronic states, and on the coarse mesh, in our DFT code, 3 runs (120 atoms): 28 to 35 s each on one H100.", "single points in PBEsol, RPBE, optB86b-vdW, in our DFT code, 3 runs (120 atoms): 10 to 12 s each on one H100.", "relaxations of a reference crystal or molecule in each functional, in our DFT code, 8 runs (2 to 8 atoms): 5 to 69 s each on 8 vCPUs (AMD EPYC).", "a search for single sites' forms with the learned potential PET-OMat-S 1.0, which only proposes structures, 2 runs (120 atoms): 49 to 122 s each on 4 vCPUs (AMD EPYC).", "r²SCAN relaxations of one site, in our DFT code, 2 runs (120 atoms): 62 to 352 s each on 8 vCPUs (AMD EPYC 9755)."]}